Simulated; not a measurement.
{"formula": "CsBa2CoO4", "space_group": "Cmcm", "property": "magnetic ordering temperature, exchange couplings and magnons", "method": {"name": "r²SCAN+U (U = 2.3 eV on Co) fit to collinear orders' energies, with a classical Monte Carlo", "program": "The DFT code and UppASD 6.0.2", "known_error": "On oxides and fluorides with a U it was mostly too low, and came within a quarter of the measured ordering temperature for 7 of 9 in our first test but only 1 of 11 in a second, where it gave 0.1 to 2 times the measured one, and it was far too high for a ferromagnetic iodide."}, "notes": ["The couplings are from the energies of collinear orders, with the relaxed crystal held. 10 runs were made, in cells of up to 32 atoms. The k-meshes have 20 to 40 points.", "The Curie–Weiss temperature is much rougher than an ordering temperature, and can have the wrong sign where couplings compete.", "A coupling's neighbours are the number of such pairs that an atom of its first site has, on average.", "With the same couplings, quantum spins S would have mean-field and Curie–Weiss temperatures (S + 1)/S times as large as these classical ones.", "With a U the couplings and magnons may still be too strong. Classical spins order too low, which can hide that in the temperature.", "The remaining notes are on the crystal's structure and ground state.", "In our tests on oxides, the gap in r²SCAN with a U missed measured ones by 0.5 eV on average, and was about as often too wide as too narrow.", "r²SCAN+U can choose the wrong magnetic order, or give one to a crystal that really has none."], "caution": "Some of these results are doubtful; see the notes after them.", "values": {"neel_temperature_K": null, "mean_field_temperature_K": 106, "curie_weiss_temperature_K": -105, "model_keeps_the_order": true, "magnon_bandwidth_meV": 14, "fastest_magnon_speed_km_per_s": 7.2, "mean_spins_with_what_they_induce_μB": {"Co": 4.0}, "chief_couplings": [{"pair": "Co–Co", "distance_Å": 3.72, "neighbours": 2, "spins": "opposed", "J_meV": -13.7}, {"pair": "Co–Co", "distance_Å": 6.88, "neighbours": 4, "spins": "half opposed", "J_meV": 0.06}]}, "structure": {"cell": {"a": 3.717, "b": 13.67, "c": 12.953}, "sites": [["Cs", "4c", 0, 0.0791, 0.25], ["Ba", "8f", 0, 0.3711, 0.0406], ["Co", "4c", 0, 0.8015, 0.25], ["O", "4a", 0, 0, 0], ["O", "4c", 0, 0.3692, 0.25], ["O", "8f", 0, 0.2553, 0.625]], "relaxed_in": "r²SCAN+U (U = 2.3 eV on Co)", "starting_structure": "a calculated one from the Alexandria database"}, "ground_state": {"method": "r²SCAN+U", "program": "dft", "energy_above_hull_meV_per_atom": 45, "magnetic_order": "antiferromagnetic"}, "notes_on_the_results": {"notes": ["They are fitted to E = −Σ J e·e over pairs of unit vectors, so a positive J favours parallel spins. There are 3 couplings, out to 7.1 Å, which take in those of longer bonds. Of the couplings, 1 is too small to tell from none, and taken as none. The fit misses the energies by 0.04 meV per spin, where those energies span 28 meV per spin.", "All of one atom's couplings add up to: Co +27.4 meV. In such a sum each counts as positive where it favours this order. In the model, parallel spins lie 27 meV per spin above this order, with the structure held.", "In the model this order is stable against every small turn, so no spiral, canting or other order lies lower.", "In a classical Monte Carlo (UppASD) it orders at 2.8 K, against 106 K in mean field. Its couplings of over a twentieth of the strongest join the spins only into chains. The Monte Carlo's figure then rests on what little holds the order together, and on the shape of the sample that was simulated, so it isn't given as a value. Whether and where the real crystal orders would also depend on quantum fluctuations and on the anisotropy, which is left out.", "The magnons are from linear spin-wave theory without anisotropy. The long waves' speed in the slowest direction couldn't be settled."]}, "run_times": {"this_property": ["r²SCAN+U single point, 8 runs (32 atoms, spin-polarised): from 10 s to 34 s (both of those: 20 k-points) on 16 vCPUs (Intel Xeon), summing to 2.8 min.", "r²SCAN+U single point, 2 runs (16 atoms, 40 k-points, spin-polarised): 16 to 17 s each on 4 vCPUs (AMD EPYC).", "UppASD, classical Heisenberg Monte Carlo temperature scan with the model's ground state and spin waves (4 spins and 12 couplings per cell, supercells of some thousands of spins): 26 s on 16 vCPUs (AMD EPYC).", "Together these used 54 vCPU-minutes."]}}